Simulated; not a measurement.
{"formula": "BaAg2SiSeS3", "space_group": "Cm", "property": "spin–orbit splittings at the band edges", "method": {"name": "r²SCAN with spin–orbit coupling", "program": "dft", "known_error": "In our tests on 11 semiconductors with no atom heavier than tellurium, r²SCAN's split-off energies were typically 5% under the measured ones (in Carrier and Wei, arXiv:cond-mat/0403409), while its gaps are usually too narrow, and its spin splittings have had only one test against measurement (Sakano et al., arXiv:1205.3005)."}, "notes": ["The bands, and so the gap, were made self-consistent with spin–orbit coupling, with no atom moved.", "Coordinates of k are in the reciprocal axes of the conventional cell.", "The remaining notes are on the crystal's structure and ground state.", "r²SCAN puts Cu's and Ag's filled d levels too high, so such a compound's gap is typically 0.6 to 1.1 eV too narrow, and can close."], "values": {"r²SCAN_gap_without_the_coupling_eV": 1.25, "r²SCAN_gap_with_the_coupling_eV": 1.24, "valence_top_at": "zone-boundary point k = (1, 0, −0.5)", "conduction_bottom_at": "Γ", "valence_spin_splitting_meV": 0, "valence_spin_splitting_coefficient_α_eV_Å": 0.09, "conduction_spin_splitting_meV": 0, "conduction_spin_splitting_coefficient_α_eV_Å": "under 0.05"}, "structure": {"cell": {"a": 8.16, "b": 9.604, "c": 6.309, "beta": 129.42}, "sites": [["Ag", "4b", 0, 0.2435, 0], ["Ba", "2a", 0.4983, 0, 0.4867], ["Si", "2a", 0.0175, 0, 0.5126], ["Se", "2a", 0.6711, 0, 0.1231], ["S", "2a", 0.0391, 0, 0.8673], ["S", "4b", 0.16, 0.1837, 0.5062]], "relaxed_in": "r²SCAN", "starting_structure": "a calculated one from the Open Quantum Materials Database"}, "ground_state": {"method": "r²SCAN", "program": "dft", "energy_above_hull_meV_per_atom": 7, "magnetic_order": "none"}, "notes_on_the_results": {"notes": ["Without the coupling, neither edge is a threefold level that lies clear of the other bands, so no split-off energy is given.", "Spins at the valence edge: the band's two branches lie within 1 meV of each other. Near the zone-boundary point k = (1, 0, −0.5) they part by 2αk, with a linear coefficient α of 0.09 eV Å along [0 1 0], under 0.05 roughly along [1 0 2], and next to nothing at right angles to both. The spins mix Rashba's pattern with Dresselhaus's. Their component along any one axis makes up at most 88% of their squared length, with each direction of k weighted by its splitting squared. Rashba's pattern makes up 26% of the spins' squared length, with the same weights.", "Spins at the conduction edge: the band's two branches lie within 1 meV of each other. Near Γ they have no splitting that is linear in k, or one with a coefficient under 0.05 eV Å. The fit gives about 0.039, which is too small to be resolved here."]}, "run_times": {"this_property": ["r²SCAN+SOC single point with band energies (8 atoms, 60 k-points, with a search for the band edges over many further k-points): 34 s on 16 vCPUs (AMD EPYC)."]}}